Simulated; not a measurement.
{"formula": "Ba2MgAg4Zn3", "space_group": "P-4m2", "property": "orbital make-up of the electronic states", "method": {"name": "r²SCAN, with Löwdin's projections of the states", "program": "our DFT code", "known_error": "In our tests on 61 crystals, our DFT code and VASP agreed within 0.05 eV on a centre and 1 point on a share nine times in ten, but another choice of orbitals often changes a share by 10 to 60% of itself, and typically moves a centre by 0.1 eV, or by 0.3 for an early metal's d and 0.7 for a metal's p."}, "notes": ["Our DFT code projects the states on free atoms' orbitals, made orthogonal by Löwdin's method, and our own script averages over energy, so counts and shares are approximate.", "A shell's centre is the mean energy of the middle 80% of its filled states, over all its element's atoms, and its marks are the means around their 10% and 90% points. Its count includes its share of the bonds, so a formally empty shell has one too.", "In our tests against measurement (in arXiv:1505.05245 and arXiv:2007.11150), r²SCAN put the d states of Zn and Cd 1.6 to 3.2 eV too high.", "Energies are from the Fermi level, and states are counted down to −12 eV, or −17 for Ba 5p and Zn 3d. A shell may have gaps between its marks, so its centre is a mean and needn't be a level. Weight in a distant band can pull a mark far out, and the centre too.", "Densities of states are of both spins, and are converged to about 5%, except beside narrow peaks and in dips. Those at the Fermi level are averaged over about 0.1 eV, so beside a steep edge they take in its tail.", "The empty d shell of Ba is projected on for the shares, and not for the counts.", "The d shell of Ba is wide enough to take in part of the neighbours' states, so its weight at the Fermi level can be too high.", "These states are calculated without spin–orbit coupling, which would split Ba 5p."], "caution": "Some of these results are doubtful; see the notes after them.", "structure": {"cell": {"a": 4.724, "c": 10.755}, "sites": [["Ba", "2g", 0, 0.5, 0.2613], ["Mg", "1a", 0, 0, 0], ["Ag", "1c", 0.5, 0.5, 0.5], ["Ag", "1d", 0, 0, 0.5], ["Ag", "2g", 0, 0.5, 0.866], ["Zn", "1b", 0.5, 0.5, 0], ["Zn", "2g", 0, 0.5, 0.6161]], "relaxed_in": "r²SCAN", "starting_structure": "a calculated one from the Alexandria database"}, "values": {"filled_shells": {"Ba 5p": {"electrons_per_atom": 6.0, "centre_eV": -13.97, "lower_mark_eV": -14.1, "upper_mark_eV": -13.9}, "Ag 4d": {"electrons_per_atom": 9.9, "centre_eV": -5.12, "lower_mark_eV": -5.9, "upper_mark_eV": -4.6}, "Zn 3d": {"electrons_per_atom": 10.0, "centre_eV": -7.44, "lower_mark_eV": -7.6, "upper_mark_eV": -7.1}}, "states_at_the_fermi_level_per_eV_per_atom": 0.48, "mean_states_per_eV_per_atom_in_ranges_from_the_fermi_level": {"−1.5 to 0 eV": 0.34, "−0.3 to 0 eV": 0.46, "0 to 0.3 eV": 0.56, "0 to 1.5 eV": 0.57}, "shares_at_the_fermi_level_percent": {"Ba 5d": 32, "Ag 4d": 2, "the rest": 65}, "states_at_the_fermi_level_per_eV_per_atom_of_its_element": {"Ba 5d": 0.78, "Ag 4d": 0.03, "Zn 3d": 0.004}}, "ground_state": {"method": "r²SCAN", "program": "our DFT code", "energy_above_hull_meV_per_atom": 67, "magnetic_order": "none"}, "notes_on_the_results": {"notes": ["Within 1.5 eV of the Fermi level the density of states, per eV and atom and averaged over about 0.1 eV, is highest (0.79) at +0.50 eV. It stays above half of that from −0.42 to +1.43 eV. Within 1.5 eV of the Fermi level it is lowest (0.24) at −1.00 eV.", "The rest of the states lies in shells that aren't named, such as most elements' outer s, or in no orbital, as between the atoms. At the Fermi level it is so large that the named shells are a poor description. Most metals' empty p shells aren't projected on, so their neighbours' counts and shares take in part of that weight."]}, "run_times": {"this_property": ["Our DFT code, r²SCAN single point with density of states, 2 runs (10 atoms, 256 k-points, 1,176-point k-mesh for the density of states): 40 to 48 s each on 16 vCPUs (AMD EPYC).", "Of these, the runs added for the analysis of the shells (methods run: r²SCAN) used 11 vCPU-minutes.", "Of these, the runs added for the analysis of the Fermi level (methods run: r²SCAN) used 13 vCPU-minutes.", "A calculation may also rest on runs that weren't added for it."]}}